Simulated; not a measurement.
{"formula": "Ba2Ag3AuBi4", "space_group": "P-4m2", "property": "Mössbauer parameters", "of": {"nucleus": "197Au"}, "method": {"name": "r²SCAN+rVV10", "program": "dft", "known_error": "Those of linear gold(I) were 11 to 38% too small, and those of square-planar gold(III) up to 1.9 mm/s off, most of all where the measured one is near zero."}, "notes": ["Spin–orbit coupling is left out, which can move the gradients at and beside Au and Bi. In our tests it moved some heavy elements' by next to nothing, and Bi's in Bi₂Se₃ by over half."], "structure": {"cell": {"a": 4.95, "c": 11.722}, "sites": [["Ba", "2g", 0, 0.5, 0.2345], ["Ag", "1a", 0, 0, 0], ["Ag", "2g", 0, 0.5, 0.6342], ["Au", "1b", 0.5, 0.5, 0], ["Bi", "1c", 0.5, 0.5, 0.5], ["Bi", "1d", 0, 0, 0.5], ["Bi", "2g", 0, 0.5, 0.8717]], "relaxed_in": "r²SCAN+rVV10", "starting_structure": "a calculated one from the Alexandria database"}, "values": {"sites": {"Au": {"isomer_shift_mm_per_s": null, "quadrupole_splitting_mm_per_s": -0.25, "Vzz_1e21_V_per_m2": -2.37, "asymmetry": 0, "Vzz_axis": "along c"}}}, "ground_state": {"method": "r²SCAN+rVV10", "program": "dft", "energy_above_hull_meV_per_atom": 40, "magnetic_order": "none"}, "notes_on_the_results": {"notes": ["The parameters are for atoms at rest. Velocities are for the γ ray of 77.3 keV. The splitting has the sign of eQVzz, for the ground level's tabulated quadrupole moment Q of +547 mb (Stone, IAEA, INDC(NDS)-0833, 2021).", "At Au the isomer shift comes out as +1.46 mm/s.", "At Au, a coarser mesh of k-points changes the quadrupole splitting by 0.02 mm/s.", "By Löwdin's projections in the DFT code, Au's d orbitals hold 9.73 electrons, and dxy + dx²−y² − (dxz + dyz)/2 − dz² is +0.02, with z along the axis of Vzz. These counts move charge from anions to cations, so they compare only between sites with like neighbours, and to about 0.03 electron. A positive imbalance makes Vzz more positive, but uneven p orbitals, which aren't counted, often outweigh it.", "The isomer shift is against a source in Pt, from the density at the nucleus by a straight line that is fitted to the measured shifts of 12 sites. It misses those by nearly a fifth of their range, so the shift isn't given as a value."]}, "run_times": {"this_property": ["r²SCAN+rVV10 single point with electric field gradients (10 atoms, 1,440 k-points): 2.4 min on 4 vCPUs (Intel Xeon).", "r²SCAN+rVV10 single point with electric field gradients on a coarser k-mesh as a check (10 atoms, 648 k-points): 31 s on 4 vCPUs (Intel Xeon).", "r²SCAN+rVV10 single point (10 atoms, 294 k-points): 62 s on 4 vCPUs (AMD EPYC).", "Together these used 16 vCPU-minutes."]}}